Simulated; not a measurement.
{"formula": "ZnAlPSe", "space_group": "R3m", "property": "point defect", "of": {"defect": "Se vacancy"}, "method": {"name": "r²SCAN supercell at one k-point, searched from several starting structures in PBEsol, corrected for its size, and set against HSE06's band edges", "program": "VASP 6.6.1, with our DFT code for the band edges and the permittivity, and pydefect 0.10.1 for the correction", "known_error": "Seven anion vacancies' levels were 0.6 eV from measured ones on average; formation energies were 0.5 eV off for Schottky and Frenkel pairs, nearly all in halides, and a like calculation of neutral oxygen vacancies was 0.8 eV off."}, "notes": ["Charges from +2 to −4 were calculated, in a supercell of 48 atoms whose images lie 10.4 Å apart. There, at one mean-value k-point, away from Γ, VASP relaxed 19 defect structures with PBEsol, and then, with r²SCAN, the best at each charge that the defect held. A relaxation stops, often at its first step in the second functional, once it is predicted to gain under 4 meV more in the first or 8 meV in the second, and that gain is counted. One that runs out of steps may have up to 50 meV left. The size correction (after Kumagai and Oba) uses a static permittivity of 9.4 to 9.6 by axis.", "The remaining notes are on the crystal's structure and ground state.", "The gap in r²SCAN is typically 20 to 30% too narrow, by our tests."], "caution": "Some of these results are doubtful; see the notes after them.", "structure": {"cell": {"a": 3.924, "c": 19.337}, "sites": [["Zn", "3a", 0, 0, 0], ["Al", "3a", 0, 0, 0.4908], ["P", "3a", 0, 0, 0.1207], ["Se", "3a", 0, 0, 0.617]], "relaxed_in": "r²SCAN", "starting_structure": "a calculated one, made by putting other elements into a structure from the Materials Project or the Crystallography Open Database and relaxing it with the learned potential PET-OMat"}, "values": {"host_band_gap_eV": 2.91, "stable_charges": [2, 0, -1, -2], "further_charges_may_be_stable": true, "transition_levels": [{"charges": "+2/0", "above_valence_band_eV": 1.21, "below_conduction_band_eV": 1.7}, {"charges": "0/-1", "above_valence_band_eV": 2.33, "below_conduction_band_eV": 0.58}, {"charges": "-1/-2", "above_valence_band_eV": 2.35, "below_conduction_band_eV": 0.56}], "formation_energy_with_fermi_level_at_valence_band_top_eV": {"+2": -0.14, "+1": 1.26, "0": 2.28, "-1": 4.62, "-2": 6.96, "-3": 10.45}, "formation_energy_with_fermi_level_in_mid_gap_eV": 2.28, "growth_for_these_energies": {"favours_the_defect": "most", "chemical_potentials_from_elements_at_0_K_eV": {"Se": -1.7}, "in_equilibrium_with": ["the phases into which the crystal would decompose, in its place", "elemental Zn", "solid ZnSe from the Materials Project"]}, "opposite_growth": {"chemical_potentials_from_elements_at_0_K_eV": {"Se": -0.77}, "in_equilibrium_with": ["the phases into which the crystal would decompose, in its place", "solid AlP from the Materials Project", "solid ZnSe from the Materials Project", "solid ZnP₂ from the Materials Project", "solid ZnAl₂Se₄ from the Materials Project"], "adds_to_formation_energy_eV": 0.93}, "unpaired_electrons": {"+2": 0, "0": 0, "-1": 1, "-2": 0}, "capture_of_a_carrier": {"charge_before": 2, "captures": "electron", "zero_phonon_line_eV": 1.51, "relaxation_energy_eV": 0.61, "mean_phonon_energy_meV": 15, "huang_rhys_factor": 40.7, "classical_barrier_to_nonradiative_capture_eV": 0.33, "emission_peak_if_radiative_eV": 0.9, "emission_width_at_300_K_eV": 0.42}}, "ground_state": {"method": "r²SCAN", "program": "our DFT code", "energy_above_hull_meV_per_atom": 9, "magnetic_order": "none"}, "notes_on_the_results": {"notes": ["Aligned by the mean electrostatic potential, HSE06's valence-band top lies 0.33 eV below r²SCAN's, and its conduction-band bottom 0.10 eV above r²SCAN's, whose gap is 2.49 eV with the supercell's settings. Unless it is said below, a deep level stays put while those edges move, so its depth changes by that edge's shift.", "The level (+2/0) takes more than one electron at once (negative U), and there the charge +1 lies 0.19 eV higher.", "At a charge of +2, its nearest Al (at first 2.44 Å away) moves about 0.5 Å outwards, and its 3 nearest Zn (at first 2.46 Å away) move about 0.45 Å outwards. At a charge of 0, its nearest Al (at first 2.44 Å away) moves about 0.15 Å outwards, and its 3 nearest Zn (at first 2.46 Å away) move by 0.4 to 0.6 Å inwards. At a charge of −1, with one unpaired electron and 55% of the atoms' spin on three Zn and one Al, its nearest Al (at first 2.44 Å away) moves about 0.25 Å inwards, and its 3 nearest Zn (at first 2.46 Å away) move by 0.4 to 0.7 Å inwards. At a charge of −2, one Zn atom nearby moves 1.0 Å towards the site, and then has 2 Se at 2.62 to 2.68 Å, 1 Al at 2.66 Å, 1 P at 2.80 Å and 1 Zn at 3.06 Å, while 2 other Zn atoms move 0.7 to 0.8 Å towards the site.", "These energies put the crystal 9 meV per atom above its competing phases of other formulas, which is within the functional's error, so it is taken as level with them, which narrows the chemical potentials' range or fixes them.", "At a charge of +2 the defect can capture an electron from the conduction-band bottom, which frees 1.51 eV. The atoms then move, by 4.5 amu^½ Å in mass-weighted distance, and give 0.61 eV to phonons, so the emission peaks at 0.90 eV. Of that relaxation, 0.06 eV is the correction for the cell's size, mostly for the ions' polarisation beyond it. The motion and its forces are only those within the cell. By the forces that set off that motion, the phonons' mean energy is 15 meV, and so the Huang–Rhys factor is 41. That makes the band 0.22 eV wide at half its height in the cold, and 0.42 eV at 300 K. The two states' parabolas cross 0.33 eV up, which is the classical barrier to capture without light. Any error in HSE06's gap passes into these energies. This capture is at the level (+2/+1), 1.41 eV above the valence-band top and 1.51 eV below the conduction-band bottom. That isn't among the levels above, since the state at a charge of +1 misses being stable by 0.19 eV where it comes nearest. In that state, with one unpaired electron and 36% of the atoms' spin on one Al, its nearest Al (at first 2.44 Å away) moves about 0.05 Å inwards, and its 3 nearest Zn (at first 2.46 Å away) move about 0.25 Å outwards. Stiff modes rule the phonons' mean energy, so the Huang–Rhys factor is a lower bound. In our tests in GaN, this method's emission peaks were 0.15 to 0.9 eV too low.", "With the Fermi level at the conduction-band bottom, P on Se's site and a distant vacancy of P together cost 0.8 eV less, so there this vacancy may turn into such a pair.", "With the Fermi level at the valence-band top, the formation energy is 14.11 eV at a charge of −4. By these runs that charge is never stable, and in a larger cell the defect may not keep it.", "With the Fermi level less than 0.07 eV above the valence-band top its energy is below zero, so it would form until it had pushed the Fermi level back.", "The size correction reaches 2.2 eV, so the energy at a charge of −3 is less sure. The charge −1 is stable by only 0.01 eV, which is within this method's error, so it may not be stable at all. Only the nearest neighbours are listed, so longer bonds may be left out. HSE06 often makes so wide a gap too narrow, by a few tenths of an eV or, in the widest, by over 2 eV, so levels may lie further from one edge or both than is given, and one just inside the true gap may be missed. The edges' error also passes into the formation energies of charged states, and of those with a shallow or localised carrier."]}, "run_times": {"this_property": ["Our DFT code, r²SCAN single point (4 atoms, 108 k-points): 4 s on 4 vCPUs (Intel Xeon 6975P-C).", "Our DFT code, HSE06 single point (4 atoms, 108 k-points): 13 s on 16 vCPUs (AMD EPYC).", "Our DFT code, r²SCAN single point with band energies (4 atoms, 256 k-points, bands at 4 k-points): 7 s on 4 vCPUs (AMD EPYC).", "Our DFT code, r²SCAN DFPT Γ-point phonons, permittivity and Born charges with their ground state (4 atoms, 196 k-points, further k-points of its own for the field's response): 34 s on 4 vCPUs (AMD EPYC).", "pydefect, finite-size charge corrections, 24 runs: 2 to 3 s each on 4 vCPUs (AMD EPYC), summing to 55 s.", "Its runs, timed or not, include those on the perfect crystal, and any on an element, but not those behind its hull of competing phases."]}}